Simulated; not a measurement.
{"formula": "Ti2PtCu2AuZn2", "space_group": "P-4m2", "property": "Bader charges", "method": {"name": "r²SCAN, with Bader's analysis of the density", "program": "our DFT code", "known_error": "In our tests on over 100 crystals, our DFT code's and VASP's mean charges of an element differed by 0.01 e in the median, and by about 0.3 e at most, in perchlorates, where our DFT code's match a calculation with all the electrons."}, "notes": ["A Bader charge is not an oxidation state: in a salt it's usually smaller, and in an alloy it also counts how the atoms share the space.", "Our own script averages the atoms' charges, and gives any maximum of the density on a bond between two like atoms of a non-metal or metalloid to those atoms.", "Electrons between the atoms, as in an electride, count as an atom's unless the density has a maximum there.", "The values leave out spin–orbit coupling."], "structure": {"cell": {"a": 4.31, "c": 6.21}, "sites": [["Ti", "2g", 0, 0.5, 0.2406], ["Pt", "1a", 0, 0, 0], ["Cu", "1b", 0.5, 0.5, 0], ["Cu", "1d", 0, 0, 0.5], ["Au", "1c", 0.5, 0.5, 0.5], ["Zn", "2g", 0, 0.5, 0.7514]], "relaxed_in": "r²SCAN", "starting_structure": "a calculated one from the Open Quantum Materials Database"}, "values": {"mean_charges_e": {"Ti": 1.5, "Pt": -1.57, "Cu": -0.3, "Au": -1.35, "Zn": 0.26}, "mean_basin_volumes_Å3": {"Ti": 9.8, "Pt": 21.9, "Cu": 13.9, "Au": 21.8, "Zn": 12.2}}, "ground_state": {"method": "r²SCAN", "program": "our DFT code", "energy_above_hull_meV_per_atom": 37, "magnetic_order": "none"}, "run_times": {"this_property": ["Our DFT code, r²SCAN single point with Bader charges (8 atoms, 768 k-points): 46 s on 4 vCPUs (AMD EPYC)."]}}